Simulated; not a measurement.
{"formula": "CoRhNbO6", "space_group": "P4_2nm", "property": "relaxed structure and formation energy", "method": {"name": "r²SCAN+U (U = 2.3 eV on Co)", "program": "dft", "known_error": "On oxides and halides with a U in our tests, it missed measured formation enthalpies by 0.03 eV per atom and volumes by 1% on average. Its competing phases and elements may have used any of our builds. Put on one zero, their energies agreed within 0.13 meV per atom in nine of ten, but about one magnetic run in fifty ended in another state."}, "notes": ["A learned potential took the relaxation's first steps, and DFT finished it. No distortion of lower symmetry was looked for, except any that an order of spins or orbitals brings, so the crystal may be unstable against one.", "The hull is built from a list of measured and predicted phases of these elements, in the same method. Most of those were relaxed by a learned potential and then loosely by DFT, which in a few left the potential's cell as it was.", "The energies of the metals with a U, and of O₂, F₂ and Cl₂, each have a shift that is fitted to measured formation enthalpies.", "A label such as O1 counts that element's sites, in the structure's order.", "Our list of phases has no other structure of this formula, so none was compared.", "The calculation leaves out spin–orbit coupling, which is strong on Rh, and can change or remove the moments, and with them the order and any gap.", "r²SCAN+U can choose the wrong magnetic order, or give one to a crystal that really has none."], "caution": "Some of these results are doubtful; see the notes after them.", "structure": {"cell": {"a": 4.567, "c": 8.885}, "sites": [["Co", "2a", 0, 0, 0], ["Rh", "2a", 0, 0, 0.3366], ["Nb", "2a", 0, 0, 0.6595], ["O", "4c", 0.1905, 0.1905, 0.1635], ["O", "4c", 0.1945, 0.1945, 0.8368], ["O", "4c", 0.2109, 0.2109, 0.5063]], "relaxed_in": "r²SCAN+U (U = 2.3 eV on Co)", "before_relaxation": {"source": "a calculated one from the Alexandria database", "space_group": "P4_2nm", "cell": {"a": 4.638, "c": 8.96}, "sites": [["Co", "2a", 0, 0, 0], ["Rh", "2a", 0, 0, 0.3374], ["Nb", "2a", 0, 0, 0.6586], ["O", "4c", 0.1892, 0.1892, 0.1633], ["O", "4c", 0.1929, 0.1929, 0.837], ["O", "4c", 0.2134, 0.2134, 0.5066]]}}, "values": {"formation_energy_eV_per_atom": -1.775, "energy_above_hull_meV_per_atom": 80, "band_gap_eV": 0.0, "states_at_fermi_level_per_eV_per_atom": 0.07, "unenhanced_sommerfeld_coefficient_mJ_per_K2_per_mol_of_atoms": 0.16, "density_g_per_cm3": 6.29, "volume_Å3_per_atom": 10.3, "magnetic_order": "ferromagnetic", "kind_of_order_is_decided_in_this_method": true, "net_moment_μB_per_formula_unit": 1.0, "dimensions_of_bonding": 3, "is_polar": true, "nearest_neighbours_Å": {"Co–O": 1.87, "Nb–O": 1.93, "Rh–O": 1.97}, "neighbours": {"Co": "6 O (2 at 1.87, 2 at 1.90 and 2 at 1.92 Å) [CoO₆ octahedron, angles 81 to 99°]", "Rh": "6 O (4 at 1.97 and 2 at 2.03 Å) [RhO₆ octahedron, angles 77 to 99°]", "Nb": "6 O (2 at 1.93, 2 at 2.00 and 2 at 2.02 Å) [NbO₆ octahedron, angles 77 to 96°]", "O1": "1 Co at 1.90 Å, 1 Rh at 1.97 Å and 1 Nb at 2.00 Å", "O2": "1 Co at 1.92 Å, 1 Rh at 1.97 Å and 1 Nb at 2.02 Å", "O3": "1 Co at 1.87 Å, 1 Nb at 1.93 Å and 1 Rh at 2.03 Å"}, "shortest_distances_of_other_pairs_Å": {"Rh–Nb": 2.87, "Co–Rh": 2.99, "Co–Nb": 3.03}, "lowest_mixture_of_other_formulas": [{"formula": "Nb2O5", "space_group": "C2/c", "share_of_atoms": 0.389, "formation_energy_eV_per_atom": -2.995, "structure_is_from": "the Materials Project"}, {"formula": "RhO2", "space_group": "P4_2/mnm", "share_of_atoms": 0.333, "formation_energy_eV_per_atom": -1.055, "structure_is_from": "the Materials Project"}, {"formula": "Co3O4", "space_group": "Fd-3m", "share_of_atoms": 0.259, "formation_energy_eV_per_atom": -1.309, "structure_is_from": "the Materials Project"}, {"formula": "O2", "share_of_atoms": 0.018}], "energy_above_that_mixture_meV_per_atom": 80}, "notes_on_the_results": {"notes": ["The states at the Fermi level are averaged over about 0.1 eV. Its bands overlap so little that this average may be what gives it most of them, so they and the Sommerfeld coefficient are only rough.", "Through its 6 O, Co shares edges with 1 Rh and 1 Nb, and corners with 4 Rh and 4 Nb. Through its 6 O, Rh shares edges with 1 Co and 1 Nb, and corners with 4 Co and 4 Nb. Through its 6 O, Nb shares edges with 1 Co and 1 Rh, and corners with 4 Co and 4 Rh.", "The formation energy is relative to Co's fitted energy, fcc Rh, bcc Nb and O₂'s fitted energy.", "Occupations of the d shells' natural orbitals, out of 1 for each spin, with U = 2.3 eV on Co: Co, majority 0.99 × 3, 0.33 × 2 and minority 0.99, 0.96 × 2, 0.35, 0.34.", "It has no gap, as the valence and conduction bands overlap, by at least 0.04 eV.", "The crystal comes out as a metal with its U, which suits insulators: a U favours moments, and an order of charges or orbitals that would open a gap can be missed."]}, "run_times": {"relaxation_and_ground_state": ["The learned potential PET-OMat, first guess at the structure, which DFT may not use (18 atoms): 10 s on 4 vCPUs (AMD EPYC).", "r²SCAN+U single point, 15 runs (18 atoms): from 15 s (150 k-points, light settings) to 40 s (150 k-points, spin-polarised, light settings) on 4 vCPUs, summing to 6.8 min.", "r²SCAN+U single point, 12 runs (spin-polarised): from 14 s (18 atoms, 150 k-points, light settings) to 76 s (72 atoms, 48 k-points, light settings) on 16 vCPUs, summing to 5.2 min.", "r²SCAN+U search for the lowest filling of the orbitals, 2 runs (18 atoms, 18 k-points, spin-polarised, light settings): 4.4 to 5.4 min each on 4 vCPUs (Intel Xeon).", "r²SCAN+U relaxation, 8 runs: from 12 s (18 atoms, 192 k-points, 6 steps) to 5.5 min (72 atoms, 48 k-points, spin-polarised, 11 steps) on 16 vCPUs (AMD EPYC), summing to 15 min.", "r²SCAN+U single point (36 atoms, 75 k-points, spin-polarised, light settings): 33 s on 16 vCPUs (AMD EPYC).", "r²SCAN+U single point with band energies, 5 runs (18 atoms, 486 k-points, spin-polarised): from 23 s (bands at 6 k-points) to 81 s (bands at 364 k-points) on 16 vCPUs (AMD EPYC), summing to 3.3 min.", "Together these used 7.5 vCPU-hours."]}}